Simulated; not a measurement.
{"formula": "Ba2YBiO6", "space_group": "Fm-3m", "property": "spin–orbit splittings at the band edges", "method": {"name": "r²SCAN with spin–orbit coupling", "program": "dft", "known_error": "In our tests on 11 semiconductors with no atom heavier than tellurium, r²SCAN's split-off energies were typically 5% under the measured ones (in Carrier and Wei, arXiv:cond-mat/0403409), while its gaps are usually too narrow, and its spin splittings have had only one test against measurement (Sakano et al., arXiv:1205.3005)."}, "notes": ["The bands, and so the gap, were made self-consistent with spin–orbit coupling, with no atom moved.", "The crystal has an inversion, which with time reversal keeps every level twofold, so no band's spins are split.", "The remaining notes are on the crystal's structure and ground state.", "A real form can lie above another if it is made at high pressure or temperature. DFT can also misrank two forms, as r²SCAN puts rutile above anatase, and hcp Co above bcc.", "The gap in r²SCAN is typically 20 to 30% too narrow, by our tests."], "caution": "Some of these results are doubtful; see the notes after them.", "values": {"r²SCAN_gap_without_the_coupling_eV": 2.82, "r²SCAN_gap_with_the_coupling_eV": 2.85, "valence_top_at": "Γ", "conduction_bottom_at": "X", "valence_spin_splitting_meV": 0, "valence_spin_splitting_coefficient_α_eV_Å": 0, "conduction_spin_splitting_meV": 0, "conduction_spin_splitting_coefficient_α_eV_Å": 0}, "structure": {"cell": {"a": 8.604}, "sites": [["Ba", "8c", 0.25, 0.25, 0.25], ["Y", "4a", 0, 0, 0], ["Bi", "4b", 0.5, 0.5, 0.5], ["O", "24e", 0.2572, 0, 0]], "relaxed_in": "r²SCAN", "starting_structure": "a measured one from the Crystallography Open Database"}, "ground_state": {"method": "r²SCAN", "program": "dft", "energy_above_hull_meV_per_atom": 7, "magnetic_order": "none"}, "notes_on_the_results": {"notes": ["Without the coupling, the valence edge at Γ is a threefold level. With it, the second pair of levels there lies under 1 meV lower than the first, and the third 18 meV lower. The closest fit to one threefold level has a split-off energy of 18 meV. That doesn't count as a value, since without the coupling another level lies 527 meV lower, and the coupling here may be strong enough to mingle the two.", "Without the coupling, the conduction edge isn't a threefold level that lies clear of the other bands, so it gets no split-off energy.", "The remaining notes are on the crystal's structure and ground state.", "The crystal lies 7 meV per atom above another structure of this formula, one built by analogy with a form of Ba₂TbBiO₆, in space group C2/m."]}, "run_times": {"this_property": ["r²SCAN+SOC single point with band energies (10 atoms, 4×4×4 k-mesh, with a search for the band edges): 19 s on 16 vCPUs (AMD EPYC)."]}}